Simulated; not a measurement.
{"formula": "Rb2Cu(H2P2O7)2·2H2O", "space_group": "P-1", "property": "infrared spectrum", "method": {"name": "r²SCAN, from the harmonic vibrations at Γ and the Born charges, with those charges from Berry phases, and with the electronic permittivity in HSE06", "program": "dft", "known_error": "In our tests of r²SCAN on 200 measured infrared and Raman lines of 41 crystals, half of the frequencies were within 1.6% and nine in ten within 7%, soft ones worst, but no intensity was compared with a measurement; none of those tests was on a magnet."}, "notes": ["In our tests HSE06's electronic permittivity was 5% below the measured one in MnO, and 7 to 25% below PBEsol+U's in four oxides.", "By symmetry, the optical modes are 45Ag, seen in Raman spectra alone; and 45Au, seen in infrared spectra alone.", "Only a few kinds of bond are examined in naming a mode's motion, so it may also stretch others.", "The lines are at their harmonic, transverse frequencies. Stability away from Γ wasn't calculated. Intensities are areas, averaged over directions and for a mole of the formula as it's written. A relative one has the largest as 100, and is null where symmetry forbids the line. Only the main shares of the kinetic energy are given.", "The remaining notes are on the crystal's structure and ground state.", "r²SCAN can choose the wrong magnetic order, or give one to a crystal that really has none."], "caution": "Some of these results are doubtful; see the notes after them.", "structure": {"cell": {"a": 6.887, "b": 7.458, "c": 7.827, "alpha": 83.72, "beta": 71.87, "gamma": 84.32}, "sites": [["Rb", "2i", 0.3906, 0.7738, 0.2205], ["Cu", "1a", 0, 0, 0], ["H", "2i", 0.1154, 0.3164, 0.7636], ["H", "2i", 0.132, 0.1864, 0.6157], ["H", "2i", 0.2477, 0.4557, 0.0287], ["H", "2i", 0.4457, 0.2298, 0.3952], ["P", "2i", 0.1734, 0.2302, 0.2334], ["P", "2i", 0.2472, 0.6885, 0.7577], ["O", "2i", 0.0552, 0.2133, 0.7385], ["O", "2i", 0.0659, 0.7284, 0.6657], ["O", "2i", 0.1969, 0.1136, 0.0815], ["O", "2i", 0.2312, 0.8286, 0.887], ["O", "2i", 0.2391, 0.4956, 0.8388], ["O", "2i", 0.2648, 0.4162, 0.1536], ["O", "2i", 0.264, 0.1497, 0.3781], ["O", "2i", 0.435, 0.7122, 0.5854]], "relaxed_in": "r²SCAN", "starting_structure": "a calculated one from the Materials Project"}, "values": {"infrared_active_lines": 45, "strongest_line_cm-1": 2616, "its_intensity_km_per_mol": 8669, "total_intensity_km_per_mol": 33701, "highest_polar_longitudinal_frequency_cm-1": 3620, "lines": [{"frequency_cm-1": 41, "symmetry": "Ag", "relative_intensity": null, "raman_active": true, "kinetic_energy": "O 46%, Rb 38%"}, {"frequency_cm-1": 56, "symmetry": "Ag", "relative_intensity": null, "raman_active": true, "kinetic_energy": "Rb 56%, O 30%"}, {"frequency_cm-1": 57, "symmetry": "Au", "relative_intensity": 0, "raman_active": false, "kinetic_energy": "Rb 64%, O 23%"}, {"frequency_cm-1": 63, "symmetry": "Ag", "relative_intensity": null, "raman_active": true, "kinetic_energy": "Rb 75%, O 19%"}, {"frequency_cm-1": 68, "symmetry": "Ag", "relative_intensity": null, "raman_active": true, "kinetic_energy": "Rb 72%, O 23%"}, {"frequency_cm-1": 70, "symmetry": "Au", "relative_intensity": 0, "raman_active": false, "kinetic_energy": "O 67%, Cu 19%"}, {"frequency_cm-1": 76, "symmetry": "Au", "relative_intensity": 0, "raman_active": false, "kinetic_energy": "Rb 49%, O 37%"}, {"frequency_cm-1": 87, "symmetry": "Ag", "relative_intensity": null, "raman_active": true, "kinetic_energy": "O 69%, Rb 15%"}, {"frequency_cm-1": 91, "symmetry": "Au", "relative_intensity": 0, "raman_active": false, "kinetic_energy": "Rb 46%, O 42%"}, {"frequency_cm-1": 101, "symmetry": "Au", "relative_intensity": 0, "raman_active": false, "kinetic_energy": "O 46%, Rb 44%"}, {"frequency_cm-1": 102, "symmetry": "Ag", "relative_intensity": null, "raman_active": true, "kinetic_energy": "O 72%, Rb 20%"}, {"frequency_cm-1": 111, "symmetry": "Ag", "relative_intensity": null, "raman_active": true, "kinetic_energy": "O 73%, P 20%"}, {"frequency_cm-1": 130, "symmetry": "Au", "relative_intensity": 0, "raman_active": false, "kinetic_energy": "O 63%, Cu 27%"}, {"frequency_cm-1": 130, "symmetry": "Ag", "relative_intensity": null, "raman_active": true, "kinetic_energy": "O 76%, P 15%"}, {"frequency_cm-1": 139, "symmetry": "Ag", "relative_intensity": null, "raman_active": true, "kinetic_energy": "O 70%, P 24%", "motion": "shifts H₂P₂O₇ groups"}, {"frequency_cm-1": 142, "symmetry": "Au", "relative_intensity": 0, "raman_active": false, "kinetic_energy": "O 72%, Cu 16%"}, {"frequency_cm-1": 143, "symmetry": "Ag", "relative_intensity": null, "raman_active": true, "kinetic_energy": "O 85%"}, {"frequency_cm-1": 145, "symmetry": "Au", "relative_intensity": 0, "raman_active": false, "kinetic_energy": "O 77%, P 16%"}, {"frequency_cm-1": 162, "symmetry": "Au", "relative_intensity": 0, "raman_active": false, "kinetic_energy": "O 55%, Cu 37%"}, {"frequency_cm-1": 174, "symmetry": "Ag", "relative_intensity": null, "raman_active": true, "kinetic_energy": "O 86%"}, {"frequency_cm-1": 182, "symmetry": "Au", "relative_intensity": 0, "raman_active": false, "kinetic_energy": "O 80%", "motion": "shifts H₂O groups"}, {"frequency_cm-1": 189, "symmetry": "Ag", "relative_intensity": null, "raman_active": true, "kinetic_energy": "O 82%"}, {"frequency_cm-1": 203, "symmetry": "Au", "relative_intensity": 1, "raman_active": false, "kinetic_energy": "O 75%, Cu 21%", "motion": "bends H₂P₂O₇ groups"}, {"frequency_cm-1": 209, "symmetry": "Ag", "relative_intensity": null, "raman_active": true, "kinetic_energy": "O 84%"}, {"frequency_cm-1": 216, "symmetry": "Ag", "relative_intensity": null, "raman_active": true, "kinetic_energy": "O 87%", "motion": "shifts H₂O groups"}, {"frequency_cm-1": 219, "symmetry": "Au", "relative_intensity": 0, "raman_active": false, "kinetic_energy": "O 71%, Cu 20%"}, {"frequency_cm-1": 234, "symmetry": "Au", "relative_intensity": 0, "raman_active": false, "kinetic_energy": "O 72%, Cu 16%"}, {"frequency_cm-1": 264, "symmetry": "Au", "relative_intensity": 0, "raman_active": false, "kinetic_energy": "O 67%, P 16%"}, {"frequency_cm-1": 275, "symmetry": "Ag", "relative_intensity": null, "raman_active": true, "kinetic_energy": "O 88%", "motion": "bends H₂P₂O₇ groups"}, {"frequency_cm-1": 284, "symmetry": "Au", "relative_intensity": 3, "raman_active": false, "kinetic_energy": "O 60%, Cu 33%"}, {"frequency_cm-1": 306, "symmetry": "Ag", "relative_intensity": null, "raman_active": true, "kinetic_energy": "O 94%", "motion": "bends H₂P₂O₇ groups"}, {"frequency_cm-1": 321, "symmetry": "Au", "relative_intensity": 3, "raman_active": false, "kinetic_energy": "O 78%, P 16%", "motion": "bends H₂P₂O₇ groups"}, {"frequency_cm-1": 325, "symmetry": "Ag", "relative_intensity": null, "raman_active": true, "kinetic_energy": "O 93%", "motion": "bends H₂P₂O₇ groups"}, {"frequency_cm-1": 363, "symmetry": "Au", "relative_intensity": 4, "raman_active": false, "kinetic_energy": "O 80%", "motion": "bends H₂P₂O₇ groups"}, {"frequency_cm-1": 369, "symmetry": "Au", "relative_intensity": 0, "raman_active": false, "kinetic_energy": "O 77%", "motion": "bends H₂P₂O₇ groups"}, {"frequency_cm-1": 372, "symmetry": "Ag", "relative_intensity": null, "raman_active": true, "kinetic_energy": "O 82%, P 15%", "motion": "bends H₂P₂O₇ groups"}, {"frequency_cm-1": 402, "symmetry": "Au", "relative_intensity": 0, "raman_active": false, "kinetic_energy": "O 91%", "motion": "bends H₂P₂O₇ groups"}, {"frequency_cm-1": 406, "symmetry": "Ag", "relative_intensity": null, "raman_active": true, "kinetic_energy": "O 92%", "motion": "bends H₂P₂O₇ groups"}, {"frequency_cm-1": 451, "symmetry": "Ag", "relative_intensity": null, "raman_active": true, "kinetic_energy": "O 71%, P 25%", "motion": "bends H₂P₂O₇ groups"}, {"frequency_cm-1": 465, "symmetry": "Ag", "relative_intensity": null, "raman_active": true, "kinetic_energy": "O 77%, P 21%", "motion": "bends H₂P₂O₇ groups"}, {"frequency_cm-1": 466, "symmetry": "Au", "relative_intensity": 3, "raman_active": false, "kinetic_energy": "O 81%, P 16%", "motion": "bends H₂P₂O₇ groups"}, {"frequency_cm-1": 477, "symmetry": "Au", "relative_intensity": 3, "raman_active": false, "kinetic_energy": "O 69%, P 23%", "motion": "bends H₂P₂O₇ groups"}, {"frequency_cm-1": 503, "symmetry": "Au", "relative_intensity": 5, "raman_active": false, "kinetic_energy": "O 73%, P 24%", "motion": "bends H₂P₂O₇ groups"}, {"frequency_cm-1": 511, "symmetry": "Ag", "relative_intensity": null, "raman_active": true, "kinetic_energy": "O 78%", "motion": "bends H₂P₂O₇ groups"}, {"frequency_cm-1": 531, "symmetry": "Au", "relative_intensity": 4, "raman_active": false, "kinetic_energy": "O 76%, P 21%", "motion": "bends H₂P₂O₇ groups"}, {"frequency_cm-1": 533, "symmetry": "Ag", "relative_intensity": null, "raman_active": true, "kinetic_energy": "O 67%, P 29%", "motion": "bends H₂P₂O₇ groups"}, {"frequency_cm-1": 541, "symmetry": "Ag", "relative_intensity": null, "raman_active": true, "kinetic_energy": "O 65%, P 21%", "motion": "bends H₂P₂O₇ groups"}, {"frequency_cm-1": 566, "symmetry": "Au", "relative_intensity": 2, "raman_active": false, "kinetic_energy": "O 55%, P 22%, H 20%", "motion": "bends H₂P₂O₇ groups"}, {"frequency_cm-1": 580, "symmetry": "Au", "relative_intensity": 2, "raman_active": false, "kinetic_energy": "O 50%, H 39%", "motion": "bends H₂P₂O₇ groups"}, {"frequency_cm-1": 582, "symmetry": "Ag", "relative_intensity": null, "raman_active": true, "kinetic_energy": "O 63%, H 23%", "motion": "bends H₂P₂O₇ groups"}, {"frequency_cm-1": 584, "symmetry": "Au", "relative_intensity": 1, "raman_active": false, "kinetic_energy": "O 44%, H 43%"}, {"frequency_cm-1": 591, "symmetry": "Ag", "relative_intensity": null, "raman_active": true, "kinetic_energy": "H 59%, O 32%", "motion": "turns H₂O groups"}, {"frequency_cm-1": 654, "symmetry": "Ag", "relative_intensity": null, "raman_active": true, "kinetic_energy": "H 83%", "motion": "turns H₂O groups"}, {"frequency_cm-1": 657, "symmetry": "Au", "relative_intensity": 8, "raman_active": false, "kinetic_energy": "H 88%", "motion": "turns H₂O groups"}, {"frequency_cm-1": 682, "symmetry": "Ag", "relative_intensity": null, "raman_active": true, "kinetic_energy": "H 97%", "motion": "turns H₂O groups"}, {"frequency_cm-1": 683, "symmetry": "Au", "relative_intensity": 0, "raman_active": false, "kinetic_energy": "H 86%", "motion": "turns H₂O groups"}, {"frequency_cm-1": 748, "symmetry": "Au", "relative_intensity": 2, "raman_active": false, "kinetic_energy": "O 51%, P 36%", "motion": "stretches P–O"}, {"frequency_cm-1": 758, "symmetry": "Ag", "relative_intensity": null, "raman_active": true, "kinetic_energy": "O 54%, P 36%", "motion": "stretches P–O symmetrically"}, {"frequency_cm-1": 900, "symmetry": "Ag", "relative_intensity": null, "raman_active": true, "kinetic_energy": "O 67%, P 20%", "motion": "stretches P–O antisymmetrically"}, {"frequency_cm-1": 909, "symmetry": "Au", "relative_intensity": 4, "raman_active": false, "kinetic_energy": "H 70%, O 21%", "motion": "bends H₂P₂O₇ groups"}, {"frequency_cm-1": 920, "symmetry": "Au", "relative_intensity": 20, "raman_active": false, "kinetic_energy": "O 56%, H 29%", "motion": "stretches P–O antisymmetrically"}, {"frequency_cm-1": 929, "symmetry": "Ag", "relative_intensity": null, "raman_active": true, "kinetic_energy": "H 74%, O 22%", "motion": "bends H₂P₂O₇ groups"}, {"frequency_cm-1": 955, "symmetry": "Au", "relative_intensity": 5, "raman_active": false, "kinetic_energy": "O 48%, H 43%", "motion": "stretches P–O"}, {"frequency_cm-1": 962, "symmetry": "Ag", "relative_intensity": null, "raman_active": true, "kinetic_energy": "O 86%", "motion": "stretches P–O"}, {"frequency_cm-1": 975, "symmetry": "Au", "relative_intensity": 9, "raman_active": false, "kinetic_energy": "H 48%, O 48%"}, {"frequency_cm-1": 977, "symmetry": "Ag", "relative_intensity": null, "raman_active": true, "kinetic_energy": "H 83%", "motion": "bends H₂P₂O₇ groups"}, {"frequency_cm-1": 986, "symmetry": "Au", "relative_intensity": 2, "raman_active": false, "kinetic_energy": "O 70%, P 28%", "motion": "stretches P–O"}, {"frequency_cm-1": 995, "symmetry": "Ag", "relative_intensity": null, "raman_active": true, "kinetic_energy": "O 59%, P 29%", "motion": "stretches P–O"}, {"frequency_cm-1": 1074, "symmetry": "Ag", "relative_intensity": null, "raman_active": true, "kinetic_energy": "O 67%, P 30%", "motion": "stretches P–O"}, {"frequency_cm-1": 1080, "symmetry": "Au", "relative_intensity": 19, "raman_active": false, "kinetic_energy": "O 66%, P 31%", "motion": "stretches P–O"}, {"frequency_cm-1": 1087, "symmetry": "Ag", "relative_intensity": null, "raman_active": true, "kinetic_energy": "O 60%, P 38%", "motion": "stretches P–O"}, {"frequency_cm-1": 1094, "symmetry": "Au", "relative_intensity": 10, "raman_active": false, "kinetic_energy": "O 65%, P 34%", "motion": "stretches P–O symmetrically"}, {"frequency_cm-1": 1152, "symmetry": "Au", "relative_intensity": 18, "raman_active": false, "kinetic_energy": "O 55%, P 41%", "motion": "stretches P–O antisymmetrically"}, {"frequency_cm-1": 1165, "symmetry": "Ag", "relative_intensity": null, "raman_active": true, "kinetic_energy": "O 56%, P 41%", "motion": "stretches P–O antisymmetrically"}, {"frequency_cm-1": 1174, "symmetry": "Au", "relative_intensity": 23, "raman_active": false, "kinetic_energy": "O 55%, P 42%", "motion": "stretches P–O antisymmetrically"}, {"frequency_cm-1": 1207, "symmetry": "Ag", "relative_intensity": null, "raman_active": true, "kinetic_energy": "O 55%, P 41%", "motion": "stretches P–O antisymmetrically"}, {"frequency_cm-1": 1293, "symmetry": "Ag", "relative_intensity": null, "raman_active": true, "kinetic_energy": "H 92%", "motion": "bends H₂P₂O₇ groups"}, {"frequency_cm-1": 1294, "symmetry": "Au", "relative_intensity": 4, "raman_active": false, "kinetic_energy": "H 93%", "motion": "bends H₂P₂O₇ groups"}, {"frequency_cm-1": 1349, "symmetry": "Au", "relative_intensity": 6, "raman_active": false, "kinetic_energy": "H 91%", "motion": "bends H₂P₂O₇ groups"}, {"frequency_cm-1": 1351, "symmetry": "Ag", "relative_intensity": null, "raman_active": true, "kinetic_energy": "H 91%", "motion": "bends H₂P₂O₇ groups"}, {"frequency_cm-1": 1658, "symmetry": "Au", "relative_intensity": 2, "raman_active": false, "kinetic_energy": "H 94%", "motion": "bends H₂O groups"}, {"frequency_cm-1": 1661, "symmetry": "Ag", "relative_intensity": null, "raman_active": true, "kinetic_energy": "H 94%", "motion": "bends H₂O groups"}, {"frequency_cm-1": 2526, "symmetry": "Ag", "relative_intensity": null, "raman_active": true, "kinetic_energy": "H 92%", "motion": "stretches O–H"}, {"frequency_cm-1": 2585, "symmetry": "Au", "relative_intensity": 76, "raman_active": false, "kinetic_energy": "H 92%", "motion": "stretches O–H"}, {"frequency_cm-1": 2616, "symmetry": "Au", "relative_intensity": 100, "raman_active": false, "kinetic_energy": "H 92%", "motion": "stretches O–H"}, {"frequency_cm-1": 2634, "symmetry": "Ag", "relative_intensity": null, "raman_active": true, "kinetic_energy": "H 92%", "motion": "stretches O–H"}, {"frequency_cm-1": 3535, "symmetry": "Ag", "relative_intensity": null, "raman_active": true, "kinetic_energy": "H 96%", "motion": "stretches O–H symmetrically"}, {"frequency_cm-1": 3537, "symmetry": "Au", "relative_intensity": 13, "raman_active": false, "kinetic_energy": "H 96%", "motion": "stretches O–H symmetrically"}, {"frequency_cm-1": 3594, "symmetry": "Ag", "relative_intensity": null, "raman_active": true, "kinetic_energy": "H 92%", "motion": "stretches O–H antisymmetrically"}, {"frequency_cm-1": 3596, "symmetry": "Au", "relative_intensity": 33, "raman_active": false, "kinetic_energy": "H 92%", "motion": "stretches O–H antisymmetrically"}]}, "ground_state": {"method": "r²SCAN", "program": "dft", "energy_above_hull_meV_per_atom": 5, "magnetic_order": "ferromagnetic", "kind_of_order_is_decided_in_this_method": false}, "notes_on_the_results": {"notes": ["The Born charges, as means over directions and each element's atoms, are 1.25 for Rb, 2.03 for Cu, 0.70 for H, 3.35 for P and −1.47 for O. A line's dipole needn't follow from the mean Born charges, since their principal values run from 1.60 to 2.69 for Cu, from 0.26 to 2.16 for H and from −2.85 to −0.78 for O.", "A proton lies in a short hydrogen bond, which harmonic vibrations describe poorly.", "The remaining notes are on the crystal's structure and ground state.", "The magnetic order is undecided, since the lowest states are too close to rank with confidence.", "Without a U, the gap in r²SCAN of a compound with moments on an open d shell can be several times too narrow."]}, "run_times": {"this_property": ["r²SCAN finite-difference Γ-point phonons with their ground state (31 atoms, 72 k-points, spin-polarised): 29 min on 16 vCPUs (AMD EPYC).", "r²SCAN single point with Berry-phase polarisation, 94 runs (31 atoms, 150 k-points, spin-polarised): 29 to 73 s each on 16 vCPUs (AMD EPYC), summing to 84 min.", "HSE06 single point (31 atoms, 24 k-points, spin-polarised): 69 s on 16 vCPUs (AMD EPYC).", "HSE06 DFPT permittivity and Born charges with their ground state (31 atoms, 24 k-points, further k-points of its own for the field's response, spin-polarised): 8.8 min on 32 vCPUs (AMD EPYC).", "Together these used 35 vCPU-hours."]}}